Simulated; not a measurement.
{"formula": "Ca3Fe2O7", "space_group": "Cmc2_1", "property": "orbital make-up of the electronic states", "method": {"name": "r²SCAN+U (U = 2.5 eV on Fe), with Löwdin's projections of the states", "program": "our DFT code", "known_error": "In our tests on eleven compounds of Cr to Ni, VASP's U, which acts on other orbitals than our DFT code's, gave the d states 1 to 9 points more of the valence edge, in one made the lowest empty state another band's, and moved the d states' centre up by up to 0.4 eV and the anion's p down by up to 0.6 in the five where those were compared, while another choice of orbitals often changes a share by 10 to 60% of itself."}, "notes": ["Our DFT code projects the states on free atoms' orbitals, made orthogonal by Löwdin's method, and our own script averages over energy, so counts and shares are approximate.", "A shell's centre is the mean energy of the middle 80% of its filled states, over all its element's atoms, and its marks are the means around their 10% and 90% points. Its count includes its share of the bonds, so a formally empty shell has one too.", "What a shell has below the lowest energy that is counted, as in the 2s bands of N, O and F, is left out, so its count can be short.", "Energies are from the Fermi level, and states are counted down to −12 eV. A shell may have gaps between its marks, so its centre is a mean and needn't be a level. Weight in a distant band can pull a mark far out, and the centre too.", "The U lowers the filled states of the shell that it acts on and raises the empty ones, so these figures depend on its size.", "Densities of states are of both spins, and are converged to about 5%, except beside narrow peaks and in dips. Those at the Fermi level are averaged over about 0.1 eV, so beside a steep edge they take in its tail.", "The rest of the states lies in shells that aren't named, such as most elements' outer s, or in no orbital, as between the atoms. Most metals' empty p shells aren't projected on, so their neighbours' counts and shares take in part of that weight.", "The empty d shell of Ca is projected on for the shares, and not for the counts.", "The d shell of Ca is wide enough to take in part of the neighbours' states, so its weight at the Fermi level can be too high.", "The remaining notes are on the crystal's structure and ground state.", "r²SCAN+U can choose the wrong magnetic order, or give one to a crystal that really has none."], "caution": "The crystal's structure or ground state is in some doubt; see the notes after the results.", "structure": {"cell": {"a": 19.235, "b": 5.357, "c": 5.334}, "sites": [["Ca", "4a", 0, 0.2447, 0], ["Ca", "8b", 0.1857, 0.2387, 0.0583], ["Fe", "8b", 0.0989, 0.2514, 0.5325], ["O", "4a", 0, 0.3134, 0.5427], ["O", "8b", 0.0851, 0.03, 0.2516], ["O", "8b", 0.1094, 0.4698, 0.812], ["O", "8b", 0.1973, 0.1988, 0.5222]], "relaxed_in": "r²SCAN+U (U = 2.5 eV on Fe)", "starting_structure": "a calculated one from the Materials Project"}, "values": {"filled_shells": {"Fe 3d": {"electrons_per_atom": 5.6, "centre_eV": -6.1, "lower_mark_eV": -7.5, "upper_mark_eV": -2.5}, "O 2p": {"electrons_per_atom": 5.2, "centre_eV": -2.71, "lower_mark_eV": -5.6, "upper_mark_eV": -1.1}}, "states_at_the_fermi_level_per_eV_per_atom": 0.096, "mean_states_per_eV_per_atom_in_ranges_from_the_fermi_level": {"−1.5 to 0 eV": 0.54, "−0.3 to 0 eV": 0.14, "0 to 0.3 eV": 0.076, "0 to 1.5 eV": 0.12}, "shares_at_the_fermi_level_percent": {"O 2p": 71, "Fe 3d": 22, "Ca 3d": 2, "the rest": 5}, "states_at_the_fermi_level_per_eV_per_atom_of_its_element": {"Ca 3d": 0.007, "Fe 3d": 0.13, "O 2p": 0.12}}, "ground_state": {"method": "r²SCAN+U", "program": "our DFT code", "energy_above_hull_meV_per_atom": 0, "magnetic_order": "ferromagnetic", "kind_of_order_is_decided_in_this_method": false}, "notes_on_the_results": {"notes": ["Within 1.5 eV of the Fermi level the density of states, per eV and atom and averaged over about 0.1 eV, is highest (1.28) at −1.40 eV. It stays above half of that from −2.78 to −0.93 eV, which reaches beyond those 1.5 eV. Within 1.5 eV of the Fermi level it is lowest (0.069) at +0.10 eV.", "The remaining notes are on the crystal's structure and ground state.", "The magnetic order is undecided, since the lowest states are too close to rank with confidence.", "The electrons with a U may settle in several states, and this is the lowest that a search found in this cell.", "The crystal comes out as a metal with its U, which suits insulators: a U favours moments, and an order of charges or orbitals that would open a gap can be missed."]}, "run_times": {"this_property": ["Our DFT code, r²SCAN+U single point with density of states, 2 runs (24 atoms, 7×7×7 k-mesh, 2,028-point k-mesh for the density of states, spin-polarised): 5.6 to 9.2 min each on 16 vCPUs (AMD EPYC).", "Of these, the runs added for the analysis of the shells (methods run: r²SCAN+U) used 2.4 vCPU-hours.", "Of these, the runs added for the analysis of the Fermi level (methods run: r²SCAN+U) used 89 vCPU-minutes.", "A calculation may also rest on runs that weren't added for it."]}}